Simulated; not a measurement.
{"formula": "BaYb2NiO5", "space_group": "Immm", "property": "Raman spectrum", "method": {"name": "harmonic modes at Γ, from force constants by displacements in r²SCAN+U", "program": "The DFT code, with our own scripts for the modes and their symmetries", "known_error": "In our tests on 11 magnets with a gap, ten of them with a U, half of 62 measured Raman lines were met within 1.2%, and nine in ten within 3.8%."}, "notes": ["The magnetic order has less symmetry than the atoms, and the modes are averaged over its domains, so any splitting that it causes is left out.", "Scattering by magnons is left out.", "The values leave out spin–orbit coupling.", "The remaining notes are on the crystal's structure and ground state.", "A real form can lie above another if it is made at high pressure or temperature. DFT can also misrank two forms, as r²SCAN puts rutile above anatase, and hcp Co above bcc.", "r²SCAN binds trivalent Yb too weakly, by about 0.6 eV for each Yb atom beyond its usual error, and divalent YbCl₂ by 0.4, in our tests against measurement. It also puts Yb's filled 4f levels too high, which narrows the gap of a compound of divalent Yb or closes it.", "The ground state's two gaps alone don't show whether spin–orbit coupling has inverted the bands.", "Beside the open 4f shell of trivalent Ce, Eu or Yb, the gap in r²SCAN+U usually opens at the 4f levels, and was 4 to 8 times too narrow in our tests on five oxides.", "r²SCAN+U can choose the wrong magnetic order, or give one to a crystal that really has none."], "caution": "Some of these results are doubtful; see the notes after them.", "structure": {"cell": {"a": 3.748, "b": 5.689, "c": 11.19}, "sites": [["Ba", "2a", 0, 0, 0], ["Yb", "4j", 0.5, 0, 0.2968], ["Ni", "2c", 0.5, 0.5, 0], ["O", "2d", 0.5, 0, 0.5], ["O", "8l", 0, 0.2395, 0.3499]], "relaxed_in": "r²SCAN+U (U = 2.4 eV on Ni)", "starting_structure": "a measured one from the Crystallography Open Database"}, "values": {"lines_allowed_by_symmetry": 9, "strongest_line_cm-1": null, "strongest_line_percent_of_area": null, "strongest_line_efficiency_1e-9_per_cm_per_sr": null, "total_efficiency_1e-9_per_cm_per_sr": null, "lines": [{"frequency_cm-1": 165, "symmetry": "Ag", "kinetic_energy_and_motion": "Yb 100%"}, {"frequency_cm-1": 170, "symmetry": "B3g", "kinetic_energy_and_motion": "O 82%, Yb 18%"}, {"frequency_cm-1": 185, "symmetry": "B3g", "kinetic_energy_and_motion": "Yb 82%, O 18%"}, {"frequency_cm-1": 315, "symmetry": "B2g", "kinetic_energy_and_motion": "O 100%"}, {"frequency_cm-1": 333, "symmetry": "B1g", "kinetic_energy_and_motion": "O 100%"}, {"frequency_cm-1": 418, "symmetry": "Ag", "kinetic_energy_and_motion": "O 100%"}, {"frequency_cm-1": 441, "symmetry": "B3g", "kinetic_energy_and_motion": "O 100%; stretches Ni–O"}, {"frequency_cm-1": 533, "symmetry": "Ag", "kinetic_energy_and_motion": "O 100%; stretches Ni–O"}], "other_lines_cm-1": [111], "optical_modes_by_where_symmetry_allows_them": {"Raman": "3Ag + B1g + 2B2g + 3B3g", "infrared": "5B1u + 5B2u + 4B3u", "neither Raman nor infrared": "Au"}}, "ground_state": {"method": "r²SCAN+U", "program": "dft", "energy_above_hull_meV_per_atom": 19, "magnetic_order": "antiferromagnetic"}, "notes_on_the_results": {"notes": ["Of the 9 lines, 8 are described in full.", "The lines' areas aren't calculated. The DFT code gives a magnet's only in a GGA, and in PBEsol without a U this one has no gap, or almost none.", "Its harmonic spectrum, by frozen waves, isn't settled, since shifts of the atoms by about 0.003 Å changed the energy or the moments by more than harmonic forces allow. So its stability isn't known, and the same may have spoilt the numbers here.", "The remaining notes are on the crystal's structure and ground state.", "Another structure of this formula, a measured one (COD 1006038) in space group Pnma, lies 19 meV per atom below the crystal."]}, "run_times": {"this_property": ["r²SCAN+U finite-difference Γ-point phonons with their ground state (18 atoms, 200 k-points, spin-polarised): 98 min on 16 vCPUs (AMD EPYC).", "PBEsol single point (18 atoms, 36 k-points, spin-polarised): 54 s on 4 vCPUs (AMD EPYC).", "Together these used 26 vCPU-hours."]}}